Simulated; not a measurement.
{"formula": "RbAmO3", "space_group": "Pm-3m", "property": "relaxed structure and formation energy", "method": {"name": "r²SCAN", "program": "dft", "known_error": "On compounds of Pa to Cm in our tests, with or without rVV10, it missed over 50 measured formation enthalpies by 0.07 to 0.08 eV per atom and 147 volumes by 2.2% on average."}, "notes": ["DFT took every step of the relaxation. No distortion of lower symmetry was looked for, except any that an order of spins or orbitals brings, so the crystal may be unstable against one.", "The values with spin–orbit coupling rest on a further run, with no atom moved and the spins started along c. All the others leave it out. With Pa to Cm we haven't tested the coupling's effect on the formation energy against measurement, and it can differ much between functionals and between programs.", "The hull is built from a list of measured and predicted phases of these elements, in the same method. Most of those were relaxed by a learned potential and then loosely by DFT, which in a few left the potential's cell as it was.", "In our tests the cohesive energies of Th to Cm missed by up to 1 eV per atom.", "The density takes Am's mass number as 243.", "The formation energy is relative to bcc Rb, distorted double hcp Am (antiferromagnetic in r²SCAN, unlike the real metal) and O₂ molecules.", "Nearly all the compounds of Am from which the hull is built are copies of like elements' compounds, so a missing competing phase is likelier than usual.", "A partly filled 5f shell has several states in r²SCAN, and a calculation can end in one that is up to 0.1 eV per atom above the lowest, with another gap and another ranking of the magnetic orders. In our tests against measurement, r²SCAN bound trivalent americium too weakly, by about 0.8 eV for each Am atom, and tetravalent by 0.4. So it can make americium divalent where it really isn't.", "The moments on americium are the spins alone, without the orbital moment, which opposes the spin and is usually as large or larger. The real moments on americium, and their order, may be quite different, or they may vanish.", "Americium has no stable isotope, so this crystal is radioactive.", "Its gap is called direct or indirect in the zone of the magnetic cell, which is twice as large as the crystal's primitive cell and folds its bands. r²SCAN puts the filled 5f levels of americium too high and the empty ones too low, so the real gap may be much wider than r²SCAN's, as it was by 1.5 to 2 eV in our tests of three dioxides.", "With spin–orbit coupling a gap in r²SCAN is usually too narrow, so it needn't be nearer the real one than the gap without.", "r²SCAN can choose the wrong magnetic order, or give one to a crystal that really has none."], "structure": {"cell": {"a": 4.271}, "sites": [["Rb", "1a", 0, 0, 0], ["Am", "1b", 0.5, 0.5, 0.5], ["O", "3c", 0, 0.5, 0.5]], "relaxed_in": "r²SCAN", "before_relaxation": {"source": "a guess, made by putting other elements into another crystal's structure, with its cell estimated from like compounds, by learned potentials and a fit to DFT's volumes", "space_group": "Pm-3m", "cell": {"a": 4.311}, "sites": [["Rb", "1a", 0, 0, 0], ["Am", "1b", 0.5, 0.5, 0.5], ["O", "3c", 0, 0.5, 0.5]]}}, "values": {"formation_energy_eV_per_atom": -2.395, "energy_above_hull_meV_per_atom": 18, "cohesive_energy_eV_per_atom": 4.71, "band_gap_eV": 1.02, "gap_is_direct": false, "least_direct_gap_eV": 1.17, "density_g_per_cm3": 8.02, "volume_Å3_per_atom": 15.59, "magnetic_order": "antiferromagnetic", "kind_of_order_is_decided_in_this_method": true, "net_moment_μB_per_formula_unit": 0.0, "formation_energy_with_spin_orbit_eV_per_atom": -2.517, "band_gap_with_spin_orbit_eV": 0.81, "dimensions_of_bonding": 3, "is_polar": false, "nearest_neighbours_Å": {"Am–O": 2.14, "Rb–O": 3.02}, "neighbours": {"Rb": "12 O at 3.02 Å [RbO₁₂ cuboctahedron]", "Am": "6 O at 2.14 Å [AmO₆ octahedron]", "O": "2 Am at 2.14 Å (180° apart) and 4 Rb at 3.02 Å"}, "shortest_distances_of_other_pairs_Å": {"Rb–Am": 3.7}, "lowest_mixture_of_other_formulas": [{"formula": "Rb2AmO4", "space_group": "I4/mmm", "share_of_atoms": 0.7, "formation_energy_eV_per_atom": -2.122, "structure_is_by_analogy": true}, {"formula": "AmO2", "space_group": "Fm-3m", "share_of_atoms": 0.3, "formation_energy_eV_per_atom": -3.092}], "energy_above_that_mixture_meV_per_atom": 18}, "notes_on_the_results": {"notes": ["Through its 6 O, Am shares corners with 6 Am (Am–O–Am 180°). That count leaves out Rb.", "No other structure of this formula was found to lie lower.", "The relaxed crystal is itself among the listed phases, one built by analogy with a form of RbNpO₃."]}, "run_times": {"relaxation_and_ground_state": ["r²SCAN single point, 16 runs (spin-polarised): from 3 s (5 atoms, 256 k-points, light settings) to 19 s (10 atoms, 6×6×6 k-mesh) on 4 vCPUs, summing to 2.2 min.", "r²SCAN relaxation, 2 runs (spin-polarised, 4 steps): 11 s (5 atoms, 500 k-points) and 49 s (10 atoms, 4×4×4 k-mesh) on 4 vCPUs.", "r²SCAN single point with band energies, 4 runs (10 atoms, spin-polarised): from 11 s (4×4×4 k-mesh, bands at 8 k-points) to 23 s (6×6×6 k-mesh, bands at 17 k-points) on 4 vCPUs, summing to 63 s.", "r²SCAN+SOC single point with band energies (10 atoms, 4×4×4 k-mesh, bands at 8 k-points): 51 s on 4 vCPUs (AMD EPYC).", "r²SCAN+SOC single point with band energies (10 atoms, 4×4×4 k-mesh, with a search for the band edges over many further k-points): 75 s on 16 vCPUs (Intel Xeon).", "Together these used 40 vCPU-minutes."]}}